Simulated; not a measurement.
{"formula": "Rb3KPo2", "space_group": "P-4m2", "property": "Bader charges", "method": {"name": "r²SCAN+rVV10, with Bader's analysis of the density", "program": "our DFT code", "known_error": "In our tests on over 100 crystals, our DFT code's and VASP's mean charges of an element differed by 0.01 e in the median, and by about 0.3 e at most, in perchlorates, where our DFT code's match a calculation with all the electrons."}, "notes": ["A Bader charge is not an oxidation state: in a salt it's usually smaller, and in an alloy it also counts how the atoms share the space.", "Our own script averages the atoms' charges, and gives any maximum of the density on a bond between two like atoms of a non-metal or metalloid to those atoms.", "The values leave out spin–orbit coupling.", "The remaining notes are on the crystal's structure and ground state.", "Nearly all the compounds of Po from which the hull is built are copies of like elements' compounds, so a missing competing phase is likelier than usual.", "Without spin–orbit coupling, the gap in r²SCAN+rVV10 of a compound of Pb, Bi or Po can be far wider than the real one, as it is in PbTe and Bi₂Te₃.", "With spin–orbit coupling a gap in r²SCAN+rVV10 is usually too narrow, so it needn't be nearer the real one than the gap without."], "values": {"mean_charges_e": {"Rb": 0.74, "K": 0.78, "Po": -1.5}, "mean_basin_volumes_Å3": {"Rb": 33.9, "K": 27.2, "Po": 76.9}}, "structure": {"cell": {"a": 6.06, "c": 8.567}, "sites": [["Rb", "1a", 0, 0, 0], ["Rb", "1b", 0.5, 0.5, 0], ["Rb", "1c", 0.5, 0.5, 0.5], ["K", "1d", 0, 0, 0.5], ["Po", "2g", 0, 0.5, 0.2557]], "relaxed_in": "r²SCAN+rVV10", "starting_structure": "a guess, made by putting other elements into another crystal's structure, with its cell estimated from like compounds, by learned potentials and a fit to DFT's volumes"}, "ground_state": {"method": "r²SCAN+rVV10", "program": "our DFT code", "energy_above_hull_meV_per_atom": 24, "magnetic_order": "none"}, "notes_on_the_results": {"notes": ["The basins leave out 10% of the cell, where the density is under 0.001 electrons per bohr³."]}, "run_times": {"this_property": ["Our DFT code, r²SCAN+rVV10 single point with Bader charges (6 atoms, 108 k-points): 31 s on 4 vCPUs (Intel Xeon)."]}}